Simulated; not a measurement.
{"formula": "BaCu(SO4)2", "space_group": "P-1", "property": "dielectric response", "method": {"name": "r²SCAN finite displacements for the vibrations and the Born charges, by forces and Berry phases, and HSE06 perturbation theory for the electronic permittivity, at 0 K, in its magnetic order", "program": "dft", "known_error": "In our tests of this method on magnetic insulators in which HSE06 gave a value, most of them with a U, the electronic permittivity was typically 5% from the measured one (12 crystals, whose mean errors reached 10%), and the static one typically 7% (15, many measured at room temperature, whose mean errors reached 21%)."}, "notes": ["Perturbation theory here doesn't take r²SCAN with spin, so the electronic permittivity is HSE06's, on the same structure.", "The indices and the reflectance, at normal incidence, hold well below the gap and above the vibrations, and the polarisability is by Clausius and Mossotti's relation. A single permittivity is a mean over directions, and the single index and the reflectance follow from the mean electronic permittivity. The principal indices are listed lowest first, and the birefringence is their spread.", "Tensors have x along a and y in the plane of a and b, and a Born tensor is that of the atom at its site's listed position, with a row for each direction of the field. An element's sites are numbered in the structure's order.", "The listed frequencies are harmonic, at Γ and transverse, with each degenerate set given once. Stability away from Γ wasn't calculated.", "The remaining notes are on the crystal's structure and ground state.", "r²SCAN can choose the wrong magnetic order, or give one to a crystal that really has none."], "caution": "Some of these results are doubtful; see the notes after them.", "structure": {"cell": {"a": 4.765, "b": 4.898, "c": 7.852, "alpha": 87.91, "beta": 72.66, "gamma": 61.83}, "sites": [["Ba", "1a", 0, 0, 0], ["Cu", "1g", 0, 0.5, 0.5], ["S", "2i", 0.4954, 0.2619, 0.7283], ["O", "2i", 0.1763, 0.7396, 0.3343], ["O", "2i", 0.2421, 0.5195, 0.6612], ["O", "2i", 0.3725, 0.3291, 0.9281], ["O", "2i", 0.4658, 0.0424, 0.3197]], "relaxed_in": "r²SCAN", "starting_structure": "a calculated one from the Alexandria database"}, "values": {"static_permittivity": 7.83, "electronic_permittivity": 2.83, "ionic_permittivity": 5.0, "refractive_index": 1.68, "principal_refractive_indices": [1.631, 1.695, 1.718], "birefringence": 0.087, "reflectance_below_the_gap": 0.065, "electronic_polarisability_Å3_per_formula_unit": 13.8, "static_permittivity_tensor": [[7.79, -0.45, -0.12], [-0.45, 7.66, 0.43], [-0.12, 0.43, 8.04]], "electronic_permittivity_tensor": [[2.95, 0.03, 0], [0.03, 2.76, -0.11], [0, -0.11, 2.78]], "born_charges_e": [{"site": "Ba", "mean": 2.77, "tensor": [[2.8, -0.02, -0.06], [0.06, 2.78, -0.25], [-0.08, -0.07, 2.73]]}, {"site": "Cu", "mean": 2.33, "tensor": [[2.72, 0.33, 0], [-0.18, 2.1, -0.12], [0.02, -0.22, 2.17]]}, {"site": "S", "mean": 3.77, "tensor": [[4.2, -0.65, 0.06], [0.43, 3.55, -0.21], [-0.18, -0.35, 3.57]]}, {"site": "O1", "mean": -1.61, "tensor": [[-2.52, -0.15, 0.59], [-0.34, -1.03, 0.34], [0.67, 0.3, -1.28]]}, {"site": "O2", "mean": -1.56, "tensor": [[-1.76, 0.86, -0.62], [0.51, -1.66, 0.32], [-0.56, 0.43, -1.26]]}, {"site": "O3", "mean": -1.67, "tensor": [[-1.38, 0.1, -0.04], [-0.08, -1.31, 0.06], [0, -0.03, -2.31]]}, {"site": "O4", "mean": -1.49, "tensor": [[-1.3, -0.31, 0.05], [-0.46, -2.0, -0.33], [0.1, -0.2, -1.17]]}], "infrared_active_frequencies_cm-1": [69, 95, 113, 134, 143, 158, 201, 255, 319, 436, 464, 579, 619, 639, 981, 1048, 1051, 1150], "permittivity_that_each_adds": [0.15, 0.75, 1.0, 0.61, 0.6, 0.26, 0.12, 0.58, 0.16, 0.0, 0.01, 0.06, 0.07, 0.07, 0.01, 0.22, 0.2, 0.13], "other_optical_frequencies_cm-1": [108, 133, 186, 194, 200, 289, 448, 469, 591, 618, 630, 986, 1024, 1132, 1166], "highest_polar_longitudinal_frequency_cm-1": 1233}, "ground_state": {"method": "r²SCAN", "program": "dft", "energy_above_hull_meV_per_atom": 28, "magnetic_order": "antiferromagnetic"}, "notes_on_the_results": {"notes": ["Of the 5.00 that the ions add to the mean permittivity, 1.00 comes from the vibration at 113 cm⁻¹ (kinetic energy 51% Ba and 35% O), 0.75 from that at 95 cm⁻¹ (54% Ba, 23% O and 17% Cu) and 0.61 from that at 134 cm⁻¹ (54% O and 33% Ba). The lowest vibration that adds 0.1 or more is at 69 cm⁻¹ (40% Ba, 36% O and 22% Cu), and adds 0.15. The polar vibrations' mean frequency, weighted by what each adds and taken over inverse squares, is 133 cm⁻¹.", "The lowest optical vibration's kinetic energy is 40% Ba, 36% O and 22% Cu, and the highest one's 57% O and 43% S.", "Where the gap without exact exchange is narrow or closed, as it is here, HSE06's electronic permittivity can be far off.", "Whether it has a gap depends on its magnetic state, since it is a metal in at least one other that was tried.", "The structure's symmetry forbids piezoelectricity.", "For comparison, the crystal was relaxed again and calculated wholly in PBEsol, with a U of 7 eV on Cu. Its volume there is 1.3% smaller. Its gap on the k-mesh is then 2.02 eV. That gives a mean electronic permittivity of 3.28 and a static one of 9.00, with the lowest vibration at 68 cm⁻¹. That relaxation, and any run in PBEsol with phonons or Berry phases, count in this record's times, but not in its values.", "The remaining notes are on the crystal's structure and ground state.", "The crystal's relaxation began in space group R-3 with 12 atoms in the primitive cell, and didn't keep that symmetry.", "Without a U, the gap in r²SCAN of a compound with moments on an open d shell can be several times too narrow."]}, "run_times": {"this_property": ["r²SCAN finite-difference Γ-point phonons with their ground state (24 atoms, 84 k-points, spin-polarised): 22 min on 16 vCPUs (Intel Xeon).", "r²SCAN single point with Berry-phase polarisation, 37 runs (24 atoms, 200 k-points, spin-polarised): 31 s to 3.2 min each on 16 vCPUs, summing to 65 min.", "HSE06 single point (24 atoms, 36 k-points, spin-polarised): 78 s on 16 vCPUs (Intel Xeon).", "HSE06 DFPT permittivity and Born charges with their ground state (24 atoms, 36 k-points, further k-points of its own for the field's response, spin-polarised): 10 min on 32 vCPUs (Intel Xeon).", "PBEsol+U single point, 3 runs (24 atoms, spin-polarised): from 10 s (36 k-points) to 49 s (128 k-points) on 16 vCPUs (Intel Xeon), summing to 74 s.", "PBEsol+U single point, 2 runs (24 atoms, 16 k-points, spin-polarised, light settings): 19 to 30 s each on 4 vCPUs (Intel Xeon).", "PBEsol+U search for the lowest filling of the orbitals, 2 runs (24 atoms, 12 k-points, spin-polarised, light settings): 27 to 40 s each on 4 vCPUs (Intel Xeon).", "PBEsol+U relaxation (24 atoms, 36 k-points, spin-polarised, 7 steps): 20 s on 16 vCPUs (Intel Xeon).", "PBEsol+U single point with band energies, 2 runs (24 atoms, 128 k-points, spin-polarised): 58 s (bands at 146 k-points) and 90 s (bands at 82 k-points) on 16 vCPUs (Intel Xeon).", "PBEsol+U DFPT Γ-point phonons, permittivity and Born charges with their ground state (24 atoms, 54 k-points, further k-points of its own for the field's response, spin-polarised): 7.1 min on 16 vCPUs (Intel Xeon).", "Together these used 32 vCPU-hours."]}}